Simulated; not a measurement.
{"formula": "CaAg2US4", "space_group": "Cm", "property": "effective masses", "method": {"name": "r²SCAN without spin–orbit coupling or phonons, as the bare bands' conductivity masses, averaged over each edge's carriers at 300 K", "program": "The DFT code and BoltzTraP2 26.3.1"}, "notes": ["A carrier's mass is the harmonic mean over directions.", "The distance to the next band is the least at one k-point, among the states within 0.1 eV of the edge.", "A density-of-states mass is that of one band with both spins which would hold as many carriers.", "The moments are held in their order, which a real crystal may have lost at 300 K. Another order, even of nearly the same energy, can halve or double a heavy mass.", "Values are capped at 50 mₑ. A heavier mass is only rough, and the interpolation's noise can make it far too light.", "In reality an actinide's 5f bands are much changed by spin–orbit coupling and by correlation, which are left out, so the figures for any edge that is made of them are only a rough guide.", "Coordinates of k are in the reciprocal axes of the conventional cell.", "The remaining notes are on the crystal's structure and ground state.", "A partly filled 5f shell has several states in r²SCAN, and a calculation can end in one that is up to 0.1 eV per atom above the lowest, with another gap and another ranking of the magnetic orders. An order of the 5f electrons can distort a crystal far more here than it really does: in our tests it strained a cubic one by 3.5%.", "The ground state's moments on uranium are the spins alone, without the orbital moments that spin–orbit coupling brings. The real moments on uranium, and their order, may be quite different, or they may vanish.", "r²SCAN puts the filled 5f levels of uranium too high and the empty ones too low, so the real gap may be much wider than r²SCAN's.", "The ground state's two gaps alone don't show whether spin–orbit coupling has inverted the bands.", "With spin–orbit coupling a gap in r²SCAN is usually too narrow, unless the bands are inverted, so it needn't be nearer the real one than the gap without.", "r²SCAN can choose the wrong magnetic order, or give one to a crystal that really has none."], "caution": "Some of these results are doubtful; see the notes after them.", "values": {"electron_mass_mₑ": 5.7, "electron_masses_by_direction_mₑ": {"along b": 3.9, "at 6° from the normal to the bc plane": 6.8, "at 6° from c": 8.2}, "electron_density_of_states_mass_mₑ": 5.3, "effective_density_of_conduction_states_at_300_K_per_cm3": 3.1e+20, "conduction_bottom_at": "near k = (0.66, 0.46, −0.33)", "distance_to_the_next_conduction_band_of_its_spin_eV": 0.1, "distance_to_the_conduction_bottom_of_the_other_spin_eV": 0.7, "hole_mass_mₑ": 4.9, "hole_masses_by_direction_mₑ": {"along b": 3.0, "along c": 3.5, "normal to the bc plane": "over 50"}, "hole_density_of_states_mass_mₑ": 4.6, "effective_density_of_valence_states_at_300_K_per_cm3": 2.5e+20, "valence_top_at": "Γ", "distance_to_the_next_valence_band_of_its_spin_eV": 0.07, "distance_to_the_valence_top_of_the_other_spin_eV": 0.24}, "structure": {"cell": {"a": 13.128, "b": 5.477, "c": 10.954, "beta": 115}, "sites": [["Ag", "2a", 0, 0, 0], ["Ag", "2a", 0.062, 0, 0.5216], ["Ag", "2a", 0.2368, 0, 0.8751], ["Ag", "2a", 0.316, 0, 0.4063], ["Ca", "2a", 0.5288, 0, 0.7664], ["Ca", "2a", 0.5304, 0, 0.2625], ["U", "2a", 0.7785, 0, 0.638], ["U", "2a", 0.7805, 0, 0.1419], ["S", "2a", 0.0034, 0, 0.2507], ["S", "2a", 0.0055, 0, 0.7519], ["S", "2a", 0.2915, 0, 0.6472], ["S", "2a", 0.2929, 0, 0.1464], ["S", "2a", 0.5519, 0, 0.5261], ["S", "2a", 0.5581, 0, 0.0287], ["S", "2a", 0.7681, 0, 0.387], ["S", "2a", 0.7679, 0, 0.8821]], "relaxed_in": "r²SCAN", "starting_structure": "a calculated one from the Alexandria database"}, "ground_state": {"method": "r²SCAN", "program": "dft", "energy_above_hull_meV_per_atom": 26, "magnetic_order": "ferromagnetic", "kind_of_order_is_decided_in_this_method": false}, "notes_on_the_results": {"notes": ["Holes, whose edge lies at Γ: 3.04 mₑ along b, 3.55 along c and 350 normal to the bc plane, with a harmonic mean of 4.89. Their density-of-states mass, that of one band with both spins which would hold as many carriers as all their valleys do, is 4.62 mₑ. At the edge's own wavevector, the next band of its spin lies 0.19 eV lower. Among the states within 0.1 eV of the edge, that vertical distance falls to about 0.07 eV. The other spin's edge lies about 0.24 eV lower.", "HSE06 puts the conduction bottom at zone-boundary point k = (0.5, 0.5, 0), so the electrons' masses may differ from these.", "HSE06 puts the valence top at zone-boundary point k = (0.5, 0.5, 0), so the holes' masses may differ from these.", "The gap of these bands, 0.51 eV, is well under HSE06's, 1.66, so their edges may be other states than the real ones, or have other shapes.", "The remaining notes are on the crystal's structure and ground state.", "The crystal's relaxation began in space group I-4m2 with 8 atoms in the primitive cell, and didn't keep that symmetry."], "on_the_method": {"known_error": "We have no test on magnets or on bands as narrow as its electrons' and holes', whose masses depend strongly on the functional, and whose real carriers often hop as small polarons."}}, "run_times": {"this_property": ["r²SCAN single point with band energies, 6 runs (16 atoms, 108 k-points, spin-polarised): from 69 s (bands at 1 k-point) to 5.5 min (bands at 320 k-points) on 16 vCPUs (Intel Xeon), summing to 17 min.", "BoltzTraP2, band interpolation and Boltzmann transport (16 atoms, 11 bands, 543 irreducible k-points): 6 s on 4 vCPUs (AMD EPYC).", "Together these used 4.6 vCPU-hours."]}}